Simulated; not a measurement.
{"formula": "K2Pb(SO4)2", "space_group": "R-3m", "property": "band gap under pressure", "method": {"name": "r²SCAN, from cells of slightly less and more volume with the shape and atoms relaxed, at 0 K", "program": "dft", "known_error": "In our tests of r²SCAN on nine mostly stiff crystals without moments, the gap's dE/d ln V was on average 1.0 eV from the measured one and its dE/dP 7 meV per GPa, though a soft crystal's error per GPa can be many times that."}, "notes": ["The slopes leave out spin–orbit coupling, which can change them.", "The remaining notes are on the crystal's structure and ground state.", "The gap in r²SCAN is typically 20 to 30% too narrow, by our tests.", "With spin–orbit coupling a gap in r²SCAN is usually too narrow, so it needn't be nearer the real one than the gap without."], "caution": "The crystal's structure or ground state is in some doubt; see the notes after the results.", "structure": {"cell": {"a": 5.495, "c": 20.831}, "sites": [["K", "6c", 0, 0, 0.2019], ["Pb", "3a", 0, 0, 0], ["S", "6c", 0, 0, 0.4022], ["O", "6c", 0, 0, 0.3315], ["O", "18h", 0.1471, 0.8529, 0.5734]], "relaxed_in": "r²SCAN", "starting_structure": "a measured one from the Crystallography Open Database"}, "values": {"gap_slope_with_pressure_meV_per_GPa": 58.9, "gap_slope_with_log_volume_eV": -2.81, "least_direct_gap_slope_with_log_volume_eV": -3.38, "hydrostatic_bulk_modulus_GPa": 47.7}, "ground_state": {"method": "r²SCAN", "program": "dft", "energy_above_hull_meV_per_atom": 0, "band_gap_eV": 5.14, "band_gap_with_spin_orbit_eV": 4.42, "magnetic_order": "none"}, "notes_on_the_results": {"notes": ["With 2% less and more volume (steps of 0.02 in ln V), and the shape and atoms relaxed, the pressure changes by +1.02 and −0.88 GPa, which is a bulk modulus of 47.7 GPa. Each 1% of volume changes a by 0.30% and c by 0.40%.", "The r²SCAN gap changes by +55 meV when squeezed and by −57 meV when stretched, so dE/d ln V is −2.81 eV and dE/dP is 58.9 meV per GPa.", "The least direct gap changes by +67 meV when squeezed and by −69 meV when stretched, so its dE/d ln V is −3.38 eV and its dE/dP is 70.9 meV per GPa.", "The remaining notes are on the crystal's structure and ground state.", "Learned potentials relaxed some other structures of this formula and put them higher, and DFT didn't calculate them, so one may still be lower."]}, "run_times": {"this_property": ["r²SCAN relaxation in a fixed cell, 5 runs (13 atoms, 245 k-points): from 7 s (1 step) to 12 s (6 steps) on 16 vCPUs (AMD EPYC), summing to 48 s.", "r²SCAN single point with band energies, 3 runs (13 atoms, bands at 29 k-points): from 11 s (108 k-points) to 11 s (4×4×4 k-mesh) on 4 vCPUs (AMD EPYC), summing to 33 s.", "Together these used 15 vCPU-minutes."]}}